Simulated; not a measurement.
{"formula": "Sc2Hf2Zr3", "space_group": "C2/m", "property": "electric field gradients and quadrupole couplings", "method": {"name": "r²SCAN", "program": "dft", "known_error": "In our tests on 74 crystals, 83 quadrupole couplings of various elements lay typically 10% from the measured ones, and within 25% four times in five, though small ones can be far off."}, "notes": ["The gradients are for atoms at rest. Vzz is the tensor's principal value of largest size. A coupling is the size of eQVzz/h, for the isotope's tabulated quadrupole moment Q (Stone, IAEA, INDC(NDS)-0833, 2021). A site's number counts its element's sites in the structure's order.", "Spin–orbit coupling is left out, which can move the gradients at and beside Hf. In our tests it moved some heavy elements' by next to nothing, and Bi's in Bi₂Se₃ by over half."], "caution": "Some of these results are doubtful; see the notes after them.", "values": {"sites": {"Sc": {"Vzz_1e21_V_per_m2": -1.1, "asymmetry": 0.53, "Vzz_axis": "at 83° to its shortest bond (to Sc)", "isotope": "45Sc", "quadrupole_coupling_size_MHz": 5.85, "highest_NQR_line_MHz": 1.22}, "Hf": {"Vzz_1e21_V_per_m2": 15.0, "asymmetry": 0.83, "isotope": "177Hf", "quadrupole_coupling_size_MHz": 1225, "highest_NQR_line_MHz": 243}, "Zr1": {"Vzz_1e21_V_per_m2": 10.9, "asymmetry": 0.32, "isotope": "91Zr", "quadrupole_coupling_size_MHz": 46.2, "highest_NQR_line_MHz": 13.6}, "Zr2": {"Vzz_1e21_V_per_m2": -5.59, "asymmetry": 0.74, "isotope": "91Zr", "quadrupole_coupling_size_MHz": 23.8, "highest_NQR_line_MHz": 6.58}}}, "structure": {"cell": {"a": 14.949, "b": 3.176, "c": 7.804, "beta": 119.14}, "sites": [["Sc", "4i", 0.0719, 0, 0.4312], ["Hf", "4i", 0.3541, 0, 0.1497], ["Zr", "2a", 0, 0, 0], ["Zr", "4i", 0.2942, 0, 0.7188]], "relaxed_in": "r²SCAN", "starting_structure": "a calculated one from the Alexandria database"}, "ground_state": {"method": "r²SCAN", "program": "dft", "energy_above_hull_meV_per_atom": 72, "magnetic_order": "none"}, "notes_on_the_results": {"notes": ["At Hf, Zr1 and Zr2, a coarser mesh of k-points may change the gradient by up to a quarter, or by 0.04 × 10²¹ V/m² where it is small.", "Where the asymmetry is near 1, Vzz's sign and axis say little."]}, "run_times": {"this_property": ["r²SCAN single point with electric field gradients, 2 runs (7 atoms): 29 s (1,176 k-points) and 30 s (2,673 k-points) on 16 vCPUs (AMD EPYC)."]}}